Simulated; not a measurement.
{"formula": "Sr9Cu2Zn4O14", "space_group": "C2/m", "property": "relaxed structure and formation energy", "method": {"name": "r²SCAN", "program": "dft", "known_error": "On oxides and halides in our tests, it missed measured formation enthalpies by 0.07 eV per atom and volumes by 1% on average. Its competing phases and elements may have used any of our builds. Put on one zero, their energies agreed within 0.13 meV per atom in nine of ten, but about one magnetic run in fifty ended in another state."}, "notes": ["A learned potential took the relaxation's first steps, and DFT finished it. No distortion of lower symmetry was looked for, except any that an order of spins or orbitals brings, so the crystal may be unstable against one.", "The hull is built from a list of measured and predicted phases of these elements, in the same method. Most of those were relaxed by a learned potential and then loosely by DFT, which in a few left the potential's cell as it was.", "In our tests the cohesive energies of 22 transition metals missed by 0.4 eV per atom on average, and a compound carries its elements' errors in proportion.", "A label such as Sr1 counts that element's sites, in the structure's order.", "The formation energy is relative to fcc Sr (ferromagnetic in r²SCAN, unlike the real metal; the moments lower that metal by about 8 meV per Sr atom), fcc Cu, hcp Zn and O₂ molecules.", "Our list of phases has no other structure of this formula, so none was compared.", "r²SCAN binds monovalent Cu in oxides too weakly against divalent Cu and the metal, by about 0.1 eV for each Cu atom in our test against measurement. So it makes Cu₂O unstable against CuO and Cu, though the real one is stable.", "r²SCAN puts Cu's and Ag's filled d levels too high, so such a compound's gap is typically 0.8 to 1.5 eV too narrow, and can close."], "structure": {"cell": {"a": 22.109, "b": 3.614, "c": 11.298, "beta": 98.62}, "sites": [["Sr", "2a", 0, 0, 0], ["Sr", "4i", 0.0096, 0, 0.3087], ["Sr", "4i", 0.1866, 0, 0.3977], ["Sr", "4i", 0.1862, 0, 0.7251], ["Sr", "4i", 0.1934, 0, 0.0703], ["Cu", "4i", 0.3933, 0, 0.1238], ["Zn", "4i", 0.3899, 0, 0.7972], ["Zn", "4i", 0.3975, 0, 0.4616], ["O", "4i", 0.0811, 0, 0.5906], ["O", "4i", 0.0936, 0, 0.1437], ["O", "4i", 0.2974, 0, 0.7689], ["O", "4i", 0.3033, 0, 0.4297], ["O", "4i", 0.3095, 0, 0.0986], ["O", "4i", 0.4114, 0, 0.6355], ["O", "4i", 0.4748, 0, 0.1497]], "relaxed_in": "r²SCAN", "before_relaxation": {"source": "a measured one from the Crystallography Open Database", "space_group": "C2/m", "cell": {"a": 22.217, "b": 3.612, "c": 11.286, "beta": 98.63}, "sites": [["Sr", "2a", 0, 0, 0], ["Sr", "4i", 0.0098, 0, 0.308], ["Sr", "4i", 0.1868, 0, 0.3971], ["Sr", "4i", 0.1867, 0, 0.7255], ["Sr", "4i", 0.1938, 0, 0.0704], ["Cu", "4i", 0.3939, 0, 0.1245], ["Zn", "4i", 0.3905, 0, 0.7976], ["Zn", "4i", 0.3976, 0, 0.4621], ["O", "4i", 0.081, 0, 0.594], ["O", "4i", 0.094, 0, 0.141], ["O", "4i", 0.297, 0, 0.769], ["O", "4i", 0.303, 0, 0.431], ["O", "4i", 0.309, 0, 0.098], ["O", "4i", 0.411, 0, 0.634], ["O", "4i", 0.476, 0, 0.15]]}}, "values": {"formation_energy_eV_per_atom": -2.375, "energy_above_hull_meV_per_atom": 2, "cohesive_energy_eV_per_atom": 4.77, "band_gap_eV": 2.34, "gap_is_direct": true, "least_direct_gap_eV": 2.34, "density_g_per_cm3": 5.21, "volume_Å3_per_atom": 15.39, "magnetic_order": "none", "dimensions_of_bonding": 3, "is_polar": false, "nearest_neighbours_Å": {"Cu–O": 1.78, "Zn–O": 1.94, "Sr–O": 2.43}, "neighbours": {"Sr1 and Sr5": "6 O at 2.43 to 2.62 Å [SrO₆ octahedron, angles 75 to 109°]", "Sr2 and Sr4": "6 O at 2.43 to 2.82 Å [SrO₆ octahedron, uneven bonds, angles 71 to 118°; more O from 3.34 Å]", "Sr3": "7 O at 2.55 to 2.80 Å [1 more O at 3.27 Å]", "Cu": "2 O at 1.78 and 1.83 Å (179° apart)", "Zn1 and Zn2": "4 O at 1.94 to 2.06 Å [ZnO₄, with angles of 100 to 137°]", "O1": "2 Zn at 1.98 Å (132° apart) and 2 Sr at 2.45 and 2.58 Å", "O2": "2 Zn at 1.94 Å (137° apart) and 3 Sr (1 at 2.43, 1 at 2.47 and 1 at 2.82 Å)", "O3 and O4": "1 Zn at 2.02 to 2.06 Å and 5 Sr at 2.43 to 2.67 Å", "O5": "1 Cu at 1.83 Å and 5 Sr (1 at 2.54, 2 at 2.62 and 2 at 2.68 Å)", "O6": "2 Zn at 1.94 and 1.96 Å (157° apart) and 4 Sr (2 at 2.53 and 2 at 2.80 Å)", "O7": "1 Cu at 1.78 Å and 4 Sr (2 at 2.58 and 2 at 2.59 Å)"}, "shortest_distances_of_other_pairs_Å": {"Sr–Zn": 3.12, "Sr–Cu": 3.19, "Sr–Sr": 3.46, "Cu–Cu": 3.61, "Zn–Zn": 3.61, "Cu–Zn": 3.68}, "lowest_mixture_of_other_formulas": [{"formula": "SrZnO2", "space_group": "Pnma", "share_of_atoms": 0.552, "formation_energy_eV_per_atom": -2.323, "structure_is_from": "the Materials Project"}, {"formula": "SrO", "space_group": "Fm-3m", "share_of_atoms": 0.207, "formation_energy_eV_per_atom": -2.976, "structure_is_from": "the Materials Project"}, {"formula": "Sr2CuO3", "space_group": "Immm", "share_of_atoms": 0.207, "formation_energy_eV_per_atom": -2.317, "structure_is_from": "the Materials Project"}, {"formula": "Cu", "share_of_atoms": 0.035}], "energy_above_that_mixture_meV_per_atom": 2}, "measured": ["Measured at an unlisted temperature: a = 22.217 Å, b = 3.612 Å, c = 11.286 Å and β = 98.63° (Boehlke and Müller-Buschbaum, Zeitschrift für anorganische und allgemeine Chemie, 1990; COD 2002520). The relaxed volume is 0.3% smaller. In the measured cell, the relaxed fractional coordinates put every atom within 0.04 Å of its measured place.", "Measured: volume 15.44 Å³/atom (diffraction)."], "notes_on_the_results": {"notes": ["Through its 6 to 7 O, each Sr shares faces with 0 to 2 Sr, edges with 2 to 8 Sr and 0 to 4 Zn, and corners with 5 to 6 Sr and 0 to 4 Zn. Through its 4 O, Zn1 shares edges with 6 Sr, and corners with 3 Sr and 3 Zn (Zn–O–Zn 137 to 157°). Through its 4 O, Zn2 shares edges with 4 Sr, and corners with 5 Sr and 3 Zn (Zn–O–Zn 132 to 157°). That count leaves out Cu.", "The relaxed crystal is itself among the listed phases, one from the Materials Project, and the Materials Project or the COD lists a sample in its space group.", "No moments survive from a start with parallel spins.", "The band gap is direct, at Γ."]}, "run_times": {"relaxation_and_ground_state": ["The learned potential PET-MAD, first guess at the structure, which DFT may not use (29 atoms): 13 s on 4 vCPUs (Intel Xeon).", "r²SCAN single point, 2 runs (29 atoms): 10 s (40 k-points, spin-polarised) and 21 s (120 k-points) on 16 vCPUs (AMD EPYC).", "r²SCAN relaxation (29 atoms, 40 k-points, 5 steps): 4 s on one H100 GPU.", "r²SCAN single point with band energies (29 atoms, 40 k-points, bands at 62 k-points): 3 s on one H100 GPU.", "r²SCAN single point with band energies (29 atoms, 40 k-points, bands at 5 k-points): 34 s on 4 vCPUs (Intel Xeon 6975P-C).", "Together these used 11 vCPU-minutes and 7 s of an H100."]}}